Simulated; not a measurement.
{"formula": "La2Mg4NiAu", "space_group": "Amm2", "property": "orbital make-up of the electronic states", "method": {"name": "r²SCAN, with Löwdin's projections of the states", "program": "our DFT code", "known_error": "In our tests on 61 crystals, our DFT code and VASP agreed within 0.05 eV on a centre and 1 point on a share nine times in ten, but another choice of orbitals often changes a share by 10 to 60% of itself, and typically moves a centre by 0.1 eV, or by 0.3 for an early metal's d and 0.7 for a metal's p."}, "notes": ["Our DFT code projects the states on free atoms' orbitals, made orthogonal by Löwdin's method, and our own script averages over energy, so counts and shares are approximate.", "A shell's centre is the mean energy of the middle 80% of its filled states, over all its element's atoms, and its marks are the means around their 10% and 90% points. Its count includes its share of the bonds, so a formally empty shell has one too.", "Energies are from the Fermi level, and states are counted down to −12 eV, or −17 for La 5d. A shell may have gaps between its marks, so its centre is a mean and needn't be a level. Weight in a distant band can pull a mark far out, and the centre too.", "Densities of states are of both spins, and are converged to about 5%, except beside narrow peaks and in dips. Those at the Fermi level are averaged over about 0.1 eV, so beside a steep edge they take in its tail.", "The rest of the states lies in shells that aren't named, such as most elements' outer s, or in no orbital, as between the atoms. Most metals' empty p shells aren't projected on, so their neighbours' counts and shares take in part of that weight.", "The d shell of La is wide enough to take in part of the neighbours' states, so its weight in the filled states and at the Fermi level can be too high.", "The f shell of La is empty in the free atom, so its count is mixed in from other states, and its weight in the filled states and at the Fermi level depends much on the projection.", "These states are calculated without spin–orbit coupling, which would split Au 5d."], "values": {"filled_shells": {"La 5d": {"electrons_per_atom": 2.8, "centre_eV": -1.71, "lower_mark_eV": -4.5, "upper_mark_eV": -0.3}, "La 4f": {"electrons_per_atom": 0.2, "centre_eV": -1.27, "lower_mark_eV": -4.2, "upper_mark_eV": -0.2}, "Ni 3d": {"electrons_per_atom": 9.0, "centre_eV": -1.63, "lower_mark_eV": -2.1, "upper_mark_eV": -1.0}, "Au 5d": {"electrons_per_atom": 9.6, "centre_eV": -5.33, "lower_mark_eV": -5.6, "upper_mark_eV": -4.8}}, "states_at_the_fermi_level_per_eV_per_atom": 0.49, "mean_states_per_eV_per_atom_in_ranges_from_the_fermi_level": {"−1.5 to 0 eV": 0.69, "−0.3 to 0 eV": 0.55, "0 to 0.3 eV": 0.53, "0 to 1.5 eV": 0.7}, "shares_at_the_fermi_level_percent": {"La 5d": 49, "Ni 3d": 8, "La 4f": 4, "Au 5d": 1, "the rest": 37}, "states_at_the_fermi_level_per_eV_per_atom_of_its_element": {"La 5d": 0.97, "La 4f": 0.086, "Ni 3d": 0.31, "Au 5d": 0.038}}, "structure": {"cell": {"a": 8.17, "b": 4.484, "c": 10.316}, "sites": [["La", "2a", 0, 0, 0], ["La", "2b", 0.5, 0, 0.1073], ["Mg", "4c", 0.187, 0, 0.7054], ["Mg", "4c", 0.2953, 0, 0.3927], ["Ni", "2a", 0, 0, 0.2627], ["Au", "2b", 0.5, 0, 0.8191]], "relaxed_in": "r²SCAN", "starting_structure": "a calculated one from the Open Quantum Materials Database"}, "ground_state": {"method": "r²SCAN", "program": "our DFT code", "energy_above_hull_meV_per_atom": 5, "magnetic_order": "none"}, "notes_on_the_results": {"notes": ["Within 1.5 eV of the Fermi level the density of states, per eV and atom and averaged over about 0.1 eV, is highest (1.59) at the lower end of that range. Within 1.5 eV of the Fermi level it is lowest (0.32) at +1.00 eV."]}, "run_times": {"this_property": ["Our DFT code, r²SCAN single point with density of states (8 atoms, 405 k-points, 2,048-point k-mesh for the density of states): 46 s on 16 vCPUs (AMD EPYC)."]}}